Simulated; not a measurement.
{"formula": "Ba2Cu3O6", "space_group": "P2/m", "property": "effective masses", "method": {"name": "r²SCAN without spin–orbit coupling or phonons, as the bare bands' conductivity masses, averaged over each edge's carriers at 300 K", "program": "The DFT code and BoltzTraP2 26.3.1", "known_error": "We have no test on magnets or on bands as narrow as its holes', whose masses depend strongly on the functional, and whose real carriers often hop as small polarons."}, "notes": ["A carrier's mass is the harmonic mean over directions.", "The distance to the next band is the least at one k-point, among the states within 0.1 eV of the edge.", "The moments are held in their order, which a real crystal may have lost at 300 K. Another order, even of nearly the same energy, can halve or double a heavy mass.", "Values are capped at 50 mₑ. A heavier mass is only rough, and the interpolation's noise can make it far too light.", "Coordinates of k are in the reciprocal axes of the conventional cell.", "The remaining notes are on the crystal's structure and ground state.", "r²SCAN can choose the wrong magnetic order, or give one to a crystal that really has none."], "caution": "Some of these results are doubtful; see the notes after them.", "structure": {"cell": {"a": 8.202, "b": 7.402, "c": 11.717, "beta": 103.64}, "sites": [["Ba", "2m", 0.0106, 0, 0.2492], ["Ba", "2m", 0.4543, 0, 0.2535], ["Ba", "2n", 0.1507, 0.5, 0.2473], ["Ba", "2n", 0.2908, 0.5, 0.7502], ["Cu", "2i", 0, 0.2504, 0], ["Cu", "2l", 0.5, 0.2444, 0.5], ["Cu", "4o", 0.1646, 0.2519, 0.5], ["Cu", "4o", 0.3334, 0.2484, -0.0002], ["O", "4o", 0.0366, 0.2698, 0.6092], ["O", "4o", 0.136, 0.2651, 0.8881], ["O", "4o", 0.2117, 0.2359, 0.1114], ["O", "4o", 0.2842, 0.2306, 0.3877], ["O", "4o", 0.3616, 0.2451, 0.6089], ["O", "4o", 0.4645, 0.2472, 0.8933]], "relaxed_in": "r²SCAN", "starting_structure": "a calculated one from the Alexandria database"}, "values": {"electron_mass_mₑ": 2.2, "electron_masses_by_direction_mₑ": {"at 7° from [101]": 1.0, "at 14° from [10−1]": 4.2, "along b": 6.3}, "electron_density_of_states_mass_mₑ": 2.4, "effective_density_of_conduction_states_at_300_K_per_cm3": 9.3e+19, "conduction_bottom_at": "zone-boundary point k = (0, 0.5, 0)", "distance_to_the_next_conduction_band_of_its_spin_eV": 0.09, "hole_mass_mₑ": 4.2, "hole_masses_by_direction_mₑ": {"at 10° from c": 1.8, "at 10° from the normal to the bc plane": 6.5, "along b": "over 50"}, "hole_density_of_states_mass_mₑ": 5.2, "effective_density_of_valence_states_at_300_K_per_cm3": 3e+20, "valence_top_at": "Γ", "distance_to_the_next_valence_band_of_its_spin_eV": 0.0}, "ground_state": {"method": "r²SCAN", "program": "dft", "energy_above_hull_meV_per_atom": 0, "magnetic_order": "antiferromagnetic"}, "notes_on_the_results": {"notes": ["Holes, whose edge lies at Γ: 1.80 mₑ at 10° from c, 6.55 at 10° from the normal to the bc plane and 96 along b, with a harmonic mean of 4.17. Their density-of-states mass, with all bands and valleys, is 5.19 mₑ. At the edge's own wavevector, the next band of its spin lies 0.19 eV lower. Among the states within 0.1 eV of the edge, that vertical distance falls to zero.", "The gap of these bands, 0.17 eV, is well under HSE06's, 1.66, but HSE06 can overstate the gaps of such compounds, so either may be the nearer.", "The real crystal may be a metal, without these band edges.", "The remaining notes are on the crystal's structure and ground state.", "Without a U, the gap in r²SCAN of a compound with moments on an open d shell can be several times too narrow."]}, "run_times": {"this_property": ["r²SCAN single point with band energies, 8 runs (44 atoms, 60 k-points, spin-polarised): from 1.9 min (bands at 28 k-points) to 6.7 min (bands at 160 k-points) on 16 vCPUs (AMD EPYC), summing to 42 min.", "BoltzTraP2, band interpolation and Boltzmann transport (44 atoms, 14 bands, 451 irreducible k-points): 5 s on 4 vCPUs (AMD EPYC).", "Together these used 11 vCPU-hours."]}}